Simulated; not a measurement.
{"formula": "LiAgCeCl6", "space_group": "P-31c", "property": "Bader charges", "method": {"name": "r²SCAN+rVV10, with Bader's analysis of the density", "program": "our DFT code", "known_error": "In our tests on over 100 crystals, our DFT code's and VASP's mean charges of an element differed by 0.01 e in the median, and by about 0.3 e at most, in perchlorates, where our DFT code's match a calculation with all the electrons."}, "notes": ["A Bader charge is not an oxidation state: in a salt it's usually smaller, and in an alloy it also counts how the atoms share the space.", "Our own script averages the atoms' charges, and gives any maximum of the density on a bond between two like atoms of a non-metal or metalloid to those atoms.", "The remaining notes are on the crystal's structure and ground state.", "r²SCAN+rVV10 puts Cu's and Ag's filled d levels too high, so such a compound's gap is typically 1 to 2 eV too narrow, and can close."], "structure": {"cell": {"a": 6.528, "c": 11.896}, "sites": [["Li", "2c", "1/3", "2/3", 0.25], ["Ag", "2b", 0, 0, 0], ["Ce", "2d", "2/3", "1/3", 0.25], ["Cl", "12i", 0.0095, 0.3491, 0.1268]], "relaxed_in": "r²SCAN+rVV10", "starting_structure": "a calculated one from the Alexandria database"}, "values": {"mean_charges_e": {"Li": 0.91, "Ag": 0.71, "Ce": 2.2, "Cl": -0.64}, "mean_basin_volumes_Å3": {"Li": 3.6, "Ag": 18.9, "Ce": 17.7, "Cl": 29.9}}, "ground_state": {"method": "r²SCAN+rVV10", "program": "our DFT code", "energy_above_hull_meV_per_atom": 9, "magnetic_order": "none"}, "run_times": {"this_property": ["Our DFT code, r²SCAN+rVV10 single point with Bader charges (18 atoms, 144 k-points): 22 s on 16 vCPUs (AMD EPYC)."]}}